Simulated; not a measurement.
{"property": "hyperfine couplings of a paramagnetic defect, as ESR and ENDOR would see them", "host": "wurtzite AlN", "formula": "AlN", "defect": "Mg on a site of Al next to Mg on a site of Al", "symbol": "Mg_Al–Mg_Al", "charge": 1, "spin_S": "3/2", "method": "Every coupling is calculated by DFT, and not measured, in the plane-wave PAW program VASP 6.6.1 (a patched build), with the tensors as in Szász, Hornos, Marsman and Gali (Phys. Rev. B 88, 075202). Each is under its method's name: the screened hybrid HSE06; DD-PBE0, an unscreened hybrid with a share of 1/ε∞ = 0.236 of exact exchange (with ε∞ from r²SCAN in our DFT code); the meta-GGA r²SCAN; or the GGA PBEsol. With less exact exchange a trapped carrier tends to spread further. The cell has 160 sites, on r²SCAN's lattice from our DFT code, with the Γ point alone, a cutoff of 405 eV and the PAW files Al_GW, Mg_pv and N. The starting structure and the spin came from an earlier search over sites, shapes and spins, in r²SCAN and HSE06 in our DFT code. HSE06 relaxed it at that spin, aiming at forces under 0.05 eV/Å. Each method was then made self-consistent at that one structure and spin, from HSE06's orbitals. To show the one k-point's error, which is probably smaller in the hybrids, PBEsol was also run on a 2×2×2 Monkhorst–Pack mesh. The contact term includes VASP's perturbative term for the core's polarisation at N, which VASP finds with a GGA's potential in every method. It leaves out the frozen core's polarisation at Al and Mg. No zero-field splitting is given, since this method can't give one for spins on heavier atoms or on separate anions. The calculation is scalar-relativistic, with no spin–orbit coupling, and so has no g shift and no orbital term. It has no vibrations either. Nuclear spins, moments and abundances are from EasySpin's table, after Stone (IAEA INDC(NDS)-0658 and 0650).", "lab_check": "For nuclei other than transition-metal guests' own, the method passed its check against 73 measured couplings of 45 centres: HSE06's median error in a coupling's size was 7%, with 65 within 30%. DD-PBE0's was 7%, r²SCAN's 10% and PBEsol's 19%. HSE06's median error in 16 measured quadrupole couplings' sizes was 8%, and 58 of 71 centres had the point group of their source's model. Signs weren't checked, and many of the measured values were read from abstracts or from others' tables. Another 8 measured centres have no finished calculation.", "known_error": "In tests in HSE06 on a few centres, the largest coupling of the atom with the most spin changed by up to 7% in a cell twice as large (5 centres, in SiC, AlN, Si₃N₄ and HfO₂), by up to 3% with a higher cutoff and finer grids (9 centres), and by under 1% when relaxed further (10). In the first two of those tests, weaker couplings changed by up to 11% and 6%. All of those were at the Γ point. For five more centres in smaller cells of InGaZnO₄, In₂O₃ and ZnO, three of them at a mean-value point, the higher cutoff and finer grids changed none by over 4%. In narrower gaps the spin reaches further, and the errors are larger: for Se⁺ in Si, in PBEsol, 512 sites on a mesh changed the nearest Si's coupling by about 20%, and a weaker one by over a factor of two. Each PAW file was tested on a few small radicals or free ions, against all-electron X2C in PySCF in the same functional, with the coupling's operator by our own code. Each isotope below has VASP's error in a for the worst test with s-like spin, and for the worst with pure p or d spin, whose a comes from polarisation alone, where there was such a test. Those errors are percentages of the all-electron HSE06 value, and a positive one lies on the side away from zero. With p or d spin, much of r²SCAN's and PBEsol's difference from HSE06 in a is this error in the core's treatment, so b and the atoms' spins compare the functionals more fairly. The field gradients weren't tested in that way. Quadrupole couplings of B, Zn, Ga, Ge and In may be somewhat off. Searching 61 defects again, with three times the random moves, found a lower state at 7 of their 183 stable charges (4%).", "definitions": "Couplings are for H = S·A·I, with the state's whole spin S, and include the sign of the isotope's magnetic moment. The isotropic part a is the contact term. The axial part b is half of the dipolar principal value of largest size, so an axial tensor has a + 2b along its axis and a − b across it. At g = 2, 28.0 MHz splits a line by 1 mT. Vzz is the electric field gradient's principal value of largest size, and η is |Vxx − Vyy|/|Vzz|. In the methods other than HSE06, b and Vzz are from the principal values whose axes lie nearest to HSE06's. An atom's spin is the net spin, in electrons, of all the space that is nearer to it than to any other atom, so a vacancy's is shared among its neighbours. The parts by angular momentum are those within its PAW sphere, which misses much of a diffuse orbital and can take in some of a neighbour's. Places are in Å from the defect's middle. They and the axes are in the Cartesian frame of the primitive cell below. A small v is a vacancy.", "notes": ["In PBEsol and PBEsol on the mesh a level is partly filled, or a filled one lies above an empty one, so there the state isn't a gapped ground state at this spin.", "The quadrupole coupling of Al may be somewhat too small, through its PAW file."], "structure_in_HSE06": {"in_words": "One Mg lies on a 4-fold site of Al, with 4 N at 1.97 to 2.13 Å. One Mg lies on a 4-fold site of Al, with 4 N at 1.97 to 2.12 Å. Those two atoms are 3.07 Å apart.", "atoms_as_element_x_y_z_spin": ["Mg -0.03 0.89 1.25 0.04", "Mg 0.03 -0.89 -1.25 0.04", "N -0.01 1.02 -1.76 0.02", "N -1.66 1.84 0.69 0.04", "N 1.67 -1.92 -1.77 0.21", "N 0.04 0.84 3.29 0.15", "N 0.03 -1.12 0.83 0.68", "N -1.72 -1.95 -1.81 0.61", "N 1.77 1.87 0.67 0.65"]}, "spin_on_all_atoms_by_element": {"HSE06": {"Al": -0.02, "Mg": 0.09, "N": 2.94}, "DD-PBE0": {"Al": -0.02, "Mg": 0.09, "N": 2.94}, "r²SCAN": {"Al": -0.01, "Mg": 0.08, "N": 2.93}, "PBEsol": {"Al": 0.05, "Mg": 0.07, "N": 2.88}, "PBEsol on the mesh": {"Al": 0.06, "Mg": 0.07, "N": 2.87}}, "isotopes": {"²⁵Mg": {"I": "5/2", "γ/2π_MHz/T": -2.608, "Q_barn": 0.199, "natural_abundance_percent": 10.0, "tests_on_radicals": {"with s-like spin": {"all_electron_a_in_HSE06_MHz": -177, "VASP's_error_percent": {"HSE06": 0, "r²SCAN": -6, "PBEsol": 0}}, "VASP's_error_in_b_in_HSE06_percent": 1}}, "¹⁴N": {"I": "1", "γ/2π_MHz/T": 3.078, "Q_barn": 0.02044, "natural_abundance_percent": 99.632, "tests_on_radicals": {"with s-like spin": {"all_electron_a_in_HSE06_MHz": 127, "VASP's_error_percent": {"HSE06": 2, "r²SCAN": 13, "PBEsol": 5}}, "with pure p spin": {"all_electron_a_in_HSE06_MHz": 26.2, "VASP's_error_percent": {"HSE06": 6, "r²SCAN": 67, "PBEsol": 22}}, "VASP's_error_in_b_in_HSE06_percent": 3}}, "²⁷Al": {"I": "5/2", "γ/2π_MHz/T": 11.103, "Q_barn": 0.1466, "natural_abundance_percent": 100.0, "tests_on_radicals": {"with s-like spin": {"all_electron_a_in_HSE06_MHz": 640, "VASP's_error_percent": {"HSE06": -1, "r²SCAN": -5, "PBEsol": 0}}, "with pure p spin": {"all_electron_a_in_HSE06_MHz": -118, "VASP's_error_percent": {"HSE06": 4, "r²SCAN": 11, "PBEsol": -4}}, "VASP's_error_in_b_in_HSE06_percent": 0}}}, "about_the_shells": "No symmetry was imposed on the runs. The approximate point group has those of the crystal's operations that keep the nearby atoms within 0.07 Å (0.2 Å in a flexible network, if its bonds match), and the main spins and their couplings within 15%, in HSE06 or on a mesh if one was run. Spins and tensors are averaged over it, since the supercell and its k-point often have less symmetry than the defect. Where they split like nuclei by more than that, the group found is too low. A shell is the nuclei of one element that lie about as far from the defect's middle and whose principal values match within about 5% of the largest, by symmetry or by chance. Its values are their mean, and its place, neighbours and axis are those of one of them. Only the defect's own atoms, those with the most spin and the most strongly coupled are given, and none that lies nearly as close to the defect's image in the next cell. The values are for one frozen structure, whose spin can be gathered on fewer atoms than ESR finds. A real centre that hops or tunnels between like distortions shows their average, and one on another of the host's sites may differ.", "approximate_point_group": "C1", "shells": [{"nucleus": "²⁵Mg", "count": 1, "role": "the defect's own", "place_Å": "0.03 -0.89 -1.25", "from_the_nearest_atom_with_the_most_spin_Å": 2.09, "neighbours": "4 N at 1.97 to 2.12 Å", "spin_on_each_atom": {"HSE06": 0.045, "DD-PBE0": 0.045, "r²SCAN": 0.042, "PBEsol": 0.034, "PBEsol on the mesh": 0.037}, "spin_in_its_sphere_in_HSE06": {"s": -0.008, "p": 0.018, "d": 0.011}, "isotropic_a_MHz": {"HSE06": 6.38, "DD-PBE0": 6.31, "r²SCAN": 4.62, "PBEsol": 2.85, "PBEsol on the mesh": 2.85}, "axial_b_MHz": {"HSE06": 0.79, "DD-PBE0": 0.78, "r²SCAN": 0.68, "PBEsol": 0.42, "PBEsol on the mesh": 0.41}, "principal_values_in_HSE06_MHz": [7.95, 6.09, 5.09], "axis_of_b_in_HSE06": "-0.31 0.95 -0.05", "quadrupole_coupling_eQVzz/h_MHz": {"HSE06": -17.6, "DD-PBE0": -17.5, "r²SCAN": -16.0, "PBEsol": -12.5, "PBEsol on the mesh": -12.5}, "η_in_HSE06": 0.34}, {"nucleus": "²⁵Mg", "count": 1, "role": "the defect's own", "place_Å": "-0.03 0.89 1.25", "from_the_nearest_atom_with_the_most_spin_Å": 2.05, "neighbours": "4 N at 1.97 to 2.13 Å", "spin_on_each_atom": {"HSE06": 0.041, "DD-PBE0": 0.041, "r²SCAN": 0.037, "PBEsol": 0.035, "PBEsol on the mesh": 0.038}, "spin_in_its_sphere_in_HSE06": {"s": -0.006, "p": 0.015, "d": 0.01}, "isotropic_a_MHz": {"HSE06": 5.06, "DD-PBE0": 5.04, "r²SCAN": 4.18, "PBEsol": 2.82, "PBEsol on the mesh": 2.6}, "axial_b_MHz": {"HSE06": -0.73, "DD-PBE0": -0.72, "r²SCAN": -0.66, "PBEsol": -0.43, "PBEsol on the mesh": -0.43}, "principal_values_in_HSE06_MHz": [6.46, 5.13, 3.6], "quadrupole_coupling_eQVzz/h_MHz": {"HSE06": -13.8, "DD-PBE0": -13.7, "r²SCAN": -12.6, "PBEsol": -9.98, "PBEsol on the mesh": -9.85}, "η_in_HSE06": 0.88}, {"nucleus": "¹⁴N", "count": 1, "place_Å": "1.77 1.87 0.67", "from_the_nearest_atom_with_the_most_spin_Å": 3.46, "neighbours": "3 Al at 1.90 to 1.94 Å and 1 Mg at 2.13 Å", "spin_on_each_atom": {"HSE06": 0.653, "DD-PBE0": 0.649, "r²SCAN": 0.559, "PBEsol": 0.406, "PBEsol on the mesh": 0.413}, "spin_in_its_sphere_in_HSE06": {"s": 0.014, "p": 0.432}, "isotropic_a_MHz": {"HSE06": 5.23, "DD-PBE0": 5.01, "r²SCAN": 10.2, "PBEsol": 2.74, "PBEsol on the mesh": 2.76}, "core's_part_of_a_in_HSE06_MHz": -10.3, "axial_b_MHz": {"HSE06": 10.3, "DD-PBE0": 10.3, "r²SCAN": 9.0, "PBEsol": 5.95, "PBEsol on the mesh": 6.17}, "principal_values_in_HSE06_MHz": [25.9, -5.16, -5.02], "axis_of_b_in_HSE06": "0.83 0.42 -0.37", "quadrupole_coupling_eQVzz/h_MHz": {"HSE06": 5.22, "DD-PBE0": 5.19, "r²SCAN": 4.36, "PBEsol": 2.75, "PBEsol on the mesh": 2.9}, "η_in_HSE06": 0.0}, {"nucleus": "¹⁴N", "count": 1, "role": "the one with the most spin in HSE06", "place_Å": "0.03 -1.12 0.83", "neighbours": "2 Al at 1.87 to 1.88 Å and 2 Mg at 2.05 to 2.09 Å", "spin_on_each_atom": {"HSE06": 0.68, "DD-PBE0": 0.678, "r²SCAN": 0.615, "PBEsol": 0.521, "PBEsol on the mesh": 0.528}, "spin_in_its_sphere_in_HSE06": {"s": 0.014, "p": 0.451}, "isotropic_a_MHz": {"HSE06": 4.6, "DD-PBE0": 4.35, "r²SCAN": 10.3, "PBEsol": 3.0, "PBEsol on the mesh": 3.11}, "core's_part_of_a_in_HSE06_MHz": -10.7, "axial_b_MHz": {"HSE06": 10.2, "DD-PBE0": 10.2, "r²SCAN": 9.2, "PBEsol": 6.3, "PBEsol on the mesh": 6.61}, "principal_values_in_HSE06_MHz": [25.1, -5.84, -5.45], "axis_of_b_in_HSE06": "-0.04 0.52 0.86", "quadrupole_coupling_eQVzz/h_MHz": {"HSE06": 5.32, "DD-PBE0": 5.3, "r²SCAN": 4.61, "PBEsol": 3.07, "PBEsol on the mesh": 3.23}, "η_in_HSE06": 0.17}, {"nucleus": "¹⁴N", "count": 1, "place_Å": "-1.72 -1.95 -1.81", "from_the_nearest_atom_with_the_most_spin_Å": 3.27, "neighbours": "3 Al at 1.90 to 1.93 Å and 1 Mg at 2.12 Å", "spin_on_each_atom": {"HSE06": 0.614, "DD-PBE0": 0.61, "r²SCAN": 0.526, "PBEsol": 0.381, "PBEsol on the mesh": 0.385}, "spin_in_its_sphere_in_HSE06": {"s": 0.014, "p": 0.409}, "isotropic_a_MHz": {"HSE06": 5.1, "DD-PBE0": 4.91, "r²SCAN": 9.63, "PBEsol": 2.53, "PBEsol on the mesh": 2.5}, "core's_part_of_a_in_HSE06_MHz": -9.74, "axial_b_MHz": {"HSE06": 9.69, "DD-PBE0": 9.64, "r²SCAN": 8.42, "PBEsol": 5.55, "PBEsol on the mesh": 5.67}, "principal_values_in_HSE06_MHz": [24.5, -4.76, -4.43], "axis_of_b_in_HSE06": "0.87 0.38 0.32", "quadrupole_coupling_eQVzz/h_MHz": {"HSE06": 4.83, "DD-PBE0": 4.81, "r²SCAN": 4.0, "PBEsol": 2.45, "PBEsol on the mesh": 2.54}, "η_in_HSE06": 0.02}, {"nucleus": "²⁷Al", "count": 1, "place_Å": "-3.15 -0.89 -1.13", "from_the_nearest_atom_with_the_most_spin_Å": 3.74, "neighbours": "4 N at 1.86 to 1.91 Å", "spin_on_each_atom": {"HSE06": -0.002, "DD-PBE0": -0.002, "r²SCAN": -0.002, "PBEsol": 0.002, "PBEsol on the mesh": 0.001}, "spin_in_its_sphere_in_HSE06": {"s": -0.003, "p": -0.003, "d": 0.005}, "isotropic_a_MHz": {"HSE06": -10.6, "DD-PBE0": -10.6, "r²SCAN": -9.01, "PBEsol": -5.98, "PBEsol on the mesh": -5.38}, "axial_b_MHz": {"HSE06": 0.63, "DD-PBE0": 0.63, "r²SCAN": 0.49, "PBEsol": 0.37, "PBEsol on the mesh": 0.32}, "principal_values_in_HSE06_MHz": [-11.4, -11.1, -9.38], "axis_of_b_in_HSE06": "0.92 -0.35 -0.19", "quadrupole_coupling_eQVzz/h_MHz": {"HSE06": 5.38, "DD-PBE0": 5.36, "r²SCAN": 4.5, "PBEsol": 3.63, "PBEsol on the mesh": 3.62}, "η_in_HSE06": 0.52}, {"nucleus": "²⁷Al", "count": 1, "place_Å": "3.19 0.82 1.37", "from_the_nearest_atom_with_the_most_spin_Å": 3.75, "neighbours": "4 N at 1.87 to 1.90 Å", "spin_on_each_atom": {"HSE06": -0.004, "DD-PBE0": -0.004, "r²SCAN": -0.004, "PBEsol": 0.0, "PBEsol on the mesh": 0.0}, "spin_in_its_sphere_in_HSE06": {"s": -0.003, "p": -0.004, "d": 0.004}, "isotropic_a_MHz": {"HSE06": -9.73, "DD-PBE0": -9.69, "r²SCAN": -8.7, "PBEsol": -6.07, "PBEsol on the mesh": -5.83}, "axial_b_MHz": {"HSE06": 0.41, "DD-PBE0": 0.42, "r²SCAN": 0.33, "PBEsol": 0.26, "PBEsol on the mesh": 0.2}, "principal_values_in_HSE06_MHz": [-10.3, -9.99, -8.9], "axis_of_b_in_HSE06": "0.89 -0.33 0.32", "quadrupole_coupling_eQVzz/h_MHz": {"HSE06": 4.78, "DD-PBE0": 4.76, "r²SCAN": 3.98, "PBEsol": 3.22, "PBEsol on the mesh": 3.23}, "η_in_HSE06": 0.39}, {"nucleus": "¹⁴N", "count": 1, "place_Å": "1.67 -1.92 -1.77", "from_the_nearest_atom_with_the_most_spin_Å": 3.18, "neighbours": "3 Al at 1.86 to 1.89 Å and 1 Mg at 2.01 Å", "spin_on_each_atom": {"HSE06": 0.21, "DD-PBE0": 0.211, "r²SCAN": 0.217, "PBEsol": 0.196, "PBEsol on the mesh": 0.195}, "spin_in_its_sphere_in_HSE06": {"s": 0.006, "p": 0.149}, "isotropic_a_MHz": {"HSE06": 2.42, "DD-PBE0": 2.31, "r²SCAN": 3.95, "PBEsol": 1.29, "PBEsol on the mesh": 1.31}, "core's_part_of_a_in_HSE06_MHz": -3.61, "axial_b_MHz": {"HSE06": 3.39, "DD-PBE0": 3.41, "r²SCAN": 3.44, "PBEsol": 2.78, "PBEsol on the mesh": 2.87}, "principal_values_in_HSE06_MHz": [9.2, -1.23, -0.7], "axis_of_b_in_HSE06": "0.87 -0.24 -0.43", "quadrupole_coupling_eQVzz/h_MHz": {"HSE06": 1.35, "DD-PBE0": 1.36, "r²SCAN": 1.31, "PBEsol": 0.94, "PBEsol on the mesh": 1.01}, "η_in_HSE06": 0.25}], "agreement_between_methods": {"about": "Each is against HSE06. The overlap is 1 − Σ|s − s′|/Σ(|s| + |s′|) over all atoms, and is 1 where their spins are the same. The counts and the mean are over the shells above that have a principal value of 5 MHz or more in HSE06, and the mean is of the changes' sizes, in the principal value whose axis lies nearest to that of HSE06's largest. DD-PBE0 has nearly HSE06's share of exact exchange in this host, so their agreement is little test.", "DD-PBE0": {"overlap_of_the_atoms'_spins": 1.0, "shells_with_the_same_sign_of_a": "8 of 8", "same_strongest_shell": true, "mean_change_in_the_largest_principal_value_percent": 1}, "r²SCAN": {"overlap_of_the_atoms'_spins": 0.92, "shells_with_the_same_sign_of_a": "8 of 8", "same_strongest_shell": false, "mean_change_in_the_largest_principal_value_percent": 15}, "PBEsol": {"overlap_of_the_atoms'_spins": 0.78, "shells_with_the_same_sign_of_a": "8 of 8", "same_strongest_shell": false, "mean_change_in_the_largest_principal_value_percent": 42}}, "host_crystal": {"space_group": "P6_3mc", "primitive_cell_Å": ["3.1071 0.0000 0.0000", "-1.5536 2.6908 0.0000", "0.0000 0.0000 4.9789"], "supercell_matrix": [[-4, 0, 0], [1, -2, 2], [2, 5, 0]], "nearest_image_Å": 12.4}, "run_times": ["a rough start in PBEsol or PBEsol+U, an HSE06 relaxation, and the couplings in HSE06 and then in the three other methods, and in PBEsol on a mesh, in VASP (160 atoms): 4,131 s on 16 vCPUs (AMD EPYC)."]}